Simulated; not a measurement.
{"material": "amorphous Zr₆₇Hf₂₅Si₈ oxide", "nominal_atomic_percent": {"Hf": 8.33, "O": 66.67, "Si": 2.67, "Zr": 22.33}, "how_its_cells_were_made": "The learned potential PET-MAD-S 1.6 cooled 6 melts of about 100 atoms (starting temperature 4000 to 4500 K) at 88 to 99 K/ps, with its pressure corrected to DFT's, to 45% of their starting temperature, and then to 300 K in a few ps. VASP, in r²SCAN+rVV10 without spin, then relaxed each glass's atoms and volume at 0 K. Springs kept the hot anions from pairing. So fast a quench leaves more disorder than a real glass has, and the composition may really crystallise or unmix.", "cells": 6, "density": {"method": "The volume that VASP's r²SCAN+rVV10 gave after the learned potential's quench.", "known_error": "It was 4% from the measured density (root mean square) in 45 oxide glasses and dense films.", "g_per_cm3": 6.36}, "thermal_conductivity": {"method": "Calculated by the harmonic theory of Allen and Feldman, in r²SCAN+rVV10 without spin, by our plane-wave PAW DFT code. That relaxed each cell's atoms again at its volume, to 0.003 eV/Å, and found its force constants by perturbation theory, at 500 eV and Γ. They were interpolated to 4×4×4 wavevectors, with the long-ranged forces of the Born charges. A mode's diffusivity sums its couplings to the others by the heat flux, and we gave that sum's delta function a Gaussian's standard deviation of 1.1 to 1.2 meV, which is four spacings of the lower half of the modes. The modes have Bose–Einstein statistics, and the structure is frozen at every temperature. Anharmonicity, the long free paths of sound waves, any electrons' heat and a film's interfaces are left out.", "known_error": "It usually reads low, and it failed its check on films. For about 55 bulk oxide glasses at room temperature, it gave a median 0.8 of the measured value, and 0.65 to 1.1 for eight in ten. About a quarter of those were measured as diffusivities, which we multiplied by our own heat capacities. For 19 oxide and nitride films the median was 0.8 too, but that range was 0.5 to 1.6, and it predicted the changes between one laboratory's films no better than assuming none. In–Zn and In–Ga–Zn oxides read 0.45 to 0.75, and no oxide of Hf or Zr could be checked. Other temperatures are nearly unchecked, and the cold values can be much lower still, as Si₃N₄'s was at 100 K.", "numerical_tests": "In tests on three to fourteen oxide cells each, other k-points, a higher cutoff or HSE06 moved the value at 300 K by under 2%. Twice the atoms moved Al₂O₃'s by 2%, and SiO₂'s by −1 ± 8%. VASP's force constants, with our own sum, agreed within 3% in two cells.", "cautions": ["Some of these results are doubtful; see the notes after them."], "at_300_k_w_per_m_k": 0.947, "its_standard_error_over_the_cells": 0.01, "by_cell_at_300_k_w_per_m_k": {"1": 0.9, "2": 0.929, "3": 0.987, "4": 0.96, "5": 0.962, "6": 0.944}, "thermal_diffusivity_at_300_k_mm2_per_s": 0.374, "by_temperature_w_per_m_k": {"100 K": 0.442, "150 K": 0.636, "200 K": 0.777, "250 K": 0.877, "300 K": 0.947, "400 K": 1.03, "500 K": 1.08, "600 K": 1.11}, "notes_on_the_results": {"cautions": ["In cell 3, some interpolated modes away from Γ are imaginary, and are left out."]}}, "minimum_thermal_conductivity": {"method": "Cahill and Pohl's formula, for comparison, with the speeds of sound from Voigt's averages of VASP's r²SCAN+rVV10 elastic constants. For those a learned potential proposed how the ions follow a strain.", "known_error": "For about 75 oxides and nitrides, the value at 300 K was a median 1.0 times the measured one, and 0.7 to 1.6 for eight in ten. Such cells' Young's moduli average about a fifth under the measured ones, so the speeds are probably a tenth low.", "longitudinal_and_transverse_speeds_km_per_s": [5.62, 2.9], "at_300_k_w_per_m_k": 1.0, "at_high_temperature_w_per_m_k": 1.2}, "thermodynamics": {"method": "Our harmonic sums over the same r²SCAN+rVV10 modes of our DFT code, at constant volume.", "known_error": "They weren't checked against measurements. They leave out anharmonicity, expansion, the glass transition and the configurational entropy.", "heat_capacity_j_per_g_k": {"100 K": 0.152, "150 K": 0.24, "200 K": 0.309, "250 K": 0.36, "300 K": 0.398, "400 K": 0.446, "500 K": 0.473, "600 K": 0.49}, "vibrational_entropy_at_300_k_j_per_k_and_mole_of_atoms": 18.5, "zero_point_energy_mev_per_atom": 71.2}, "vibrations": {"method": "Our sums over the same harmonic r²SCAN+rVV10 modes and Allen–Feldman diffusivities of our DFT code, with the cells pooled. A participation ratio is 1 where all atoms share a mode's energy equally.", "known_error": "They weren't checked against measurements. In four cells of various glasses, VASP's wavenumbers agreed within about 5 cm⁻¹ (root mean square). So small a cell describes the lowest band poorly, and overstates a localised mode's participation ratio.", "columns": ["per cent of the modes", "their mean diffusivity in mm²/s", "per cent of the conductivity at 300 K", "their mean participation ratio at Γ", "per cent of the infrared intensity at Γ, by the Born charges of every cell"], "by_wavenumber_per_cm": {"0 to 100": [6.6, 0.668, 15.8, 0.22, 0.8], "100 to 200": [17.0, 0.441, 25.8, 0.31, 4.3], "200 to 300": [17.7, 0.357, 20.1, 0.41, 16.8], "300 to 400": [15.5, 0.323, 14.3, 0.43, 29.1], "400 to 500": [14.7, 0.317, 11.5, 0.37, 23.2], "500 to 600": [12.2, 0.28, 7.1, 0.33, 12.2], "600 to 700": [6.7, 0.293, 3.3, 0.28, 4.9], "700 to 800": [5.6, 0.225, 1.8, 0.18, 2.8], "800 to 900": [1.9, 0.063, 0.1, 0.05, 1.5], "900 to 1000": [1.5, 0.057, 0.1, 0.04, 3.0], "1000 to 1100": [0.6, 0.081, 0.0, 0.03, 1.3]}}, "dielectric_response": {"method": "Perturbation theory in r²SCAN+rVV10 by our DFT code, on a shifted 2×2×2 mesh, with the ions' part from the harmonic modes at Γ. One soft mode can dominate that part in a cell, so these are medians over every cell.", "known_error": "These weren't themselves checked against measurements. In 356 oxide cells both constants were a median 2% above those of a method in VASP, whose static constant erred by about 25% against measured oxides. That one was 1.6 to 1.8 times too high for five of nine films with much La or Zr, and only 0.4 to 0.6 of the four highest measured constants, those of Nb₂O₅, SrTa₂O₆, LaLuO₃ and a bismuth borate.", "electronic_dielectric_constant": 4.55, "static_dielectric_constant": 21.5, "mean_born_charges_e": {"Hf": 5.15, "O": -2.51, "Si": 3.66, "Zr": 5.13}}, "run_times": ["r²SCAN+rVV10 relaxation, perturbation theory with a field and Allen–Feldman sums in our DFT code, 6 runs (99 to 102 atoms): 566 to 655 s each on 16 vCPUs (AMD EPYC)."]}